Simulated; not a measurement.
{"formula": "YRhTe", "space_group": "F-43m", "property": "band gap", "method": {"name": "HSE06, without phonons or spin–orbit coupling, but for the values that name the coupling", "program": "dft"}, "notes": ["The change that spin–orbit coupling makes to the gap is from HSE06 made self-consistent with it."], "structure": {"cell": {"a": 6.501}, "sites": [["Y", "4a", 0, 0, 0], ["Rh", "4c", 0.25, 0.25, 0.25], ["Te", "4b", 0.5, 0.5, 0.5]], "relaxed_in": "r²SCAN", "starting_structure": "a calculated one from the Alexandria database"}, "values": {"band_gap_eV": 0.89, "gap_type": "direct", "valence_top_at": "Γ", "conduction_bottom_at": "Γ", "least_direct_gap_eV": 0.89, "band_gap_with_spin_orbit_eV": 0.79, "least_direct_gap_with_spin_orbit_eV": 0.79}, "ground_state": {"method": "r²SCAN", "program": "dft", "energy_above_hull_meV_per_atom": 0, "band_gap_eV": 0.61, "band_gap_with_spin_orbit_eV": 0.54, "magnetic_order": "none"}, "notes_on_the_results": {"on_the_method": {"known_error": "In our tests on 13 compounds of Ru, Rh or Os without moments, to which it gave under 2.3 eV, HSE06's gap was always wider than the measured one, by 0.35 eV on average."}}, "run_times": {"this_property": ["HSE06 single point, 2 runs (3 atoms): 6 s (4×4×4 k-mesh) and 9 s (6×6×6 k-mesh) on 16 vCPUs (AMD EPYC).", "HSE06 single point (3 atoms, 6×6×6 k-mesh): 6 s on 16 vCPUs (AMD EPYC).", "HSE06+SOC single point (3 atoms, 4×4×4 k-mesh): 17 s on 16 vCPUs (AMD EPYC).", "Together these used 10 vCPU-minutes."]}}